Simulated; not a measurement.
{"formula": "CdF2·2H2O", "space_group": "C2/m", "property": "spin–orbit splittings at the band edges", "method": {"name": "r²SCAN with spin–orbit coupling", "program": "dft", "known_error": "In our tests on 11 semiconductors with no atom heavier than tellurium, r²SCAN's split-off energies were typically 5% under the measured ones (in Carrier and Wei, arXiv:cond-mat/0403409), while its gaps are usually too narrow, and its spin splittings have had only one test against measurement (Sakano et al., arXiv:1205.3005)."}, "notes": ["The bands, and so the gap, were made self-consistent with spin–orbit coupling, with no atom moved.", "The crystal has an inversion, which with time reversal keeps every level twofold, so no band's spins are split.", "Coordinates of k are in the reciprocal axes of the conventional cell.", "The remaining notes are on the crystal's structure and ground state.", "The gap in r²SCAN+rVV10 is typically 20 to 30% too narrow, by our tests."], "values": {"r²SCAN_gap_without_the_coupling_eV": 4.53, "r²SCAN_gap_with_the_coupling_eV": 4.53, "valence_top_at": "zone-boundary point k = (0, 1, 0)", "conduction_bottom_at": "Γ", "valence_spin_splitting_meV": 0, "valence_spin_splitting_coefficient_α_eV_Å": 0, "conduction_spin_splitting_meV": 0, "conduction_spin_splitting_coefficient_α_eV_Å": 0}, "structure": {"cell": {"a": 6.438, "b": 8.009, "c": 3.409, "beta": 102.49}, "sites": [["Cd", "2a", 0, 0, 0], ["O", "4g", 0, 0.2773, 0], ["H", "8j", 0.0995, 0.3495, 0.1828], ["F", "4i", 0.2354, 0, 0.5895]], "relaxed_in": "r²SCAN+rVV10", "starting_structure": "a calculated one, made by putting other elements into a structure from the Materials Project or the Crystallography Open Database and relaxing it with the learned potential PET-OMat"}, "ground_state": {"method": "r²SCAN+rVV10", "program": "dft", "energy_above_hull_meV_per_atom": 19, "magnetic_order": "none"}, "notes_on_the_results": {"notes": ["Without the coupling, neither edge is a threefold level that lies clear of the other bands, so no split-off energy is given."]}, "run_times": {"this_property": ["r²SCAN single point, 2 runs (9 atoms): 4 s (120 k-points) and 7 s (480 k-points) on 4 vCPUs (Intel Xeon).", "r²SCAN single point with band energies, 2 runs (9 atoms, 120 k-points): 6 s (bands at 10 k-points) and 11 s (bands at 195 k-points) on 4 vCPUs (Intel Xeon).", "r²SCAN+SOC single point with band energies (9 atoms, 120 k-points, with a search for the band edges over many further k-points): 3 s on 16 vCPUs (AMD EPYC).", "Together these used 2.7 vCPU-minutes."]}}